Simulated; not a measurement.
{"formula": "V6O7F5", "space_group": "P1", "property": "a calculation that gave no result", "of": {"calculation": "a fit to the energies of spin orders", "settings": {"transition": "Curie"}}, "method": {"name": "a fit to the energies of spin orders, for the crystal as relaxed in r²SCAN+U (U = 1 eV on V)", "program": "The DFT code for the ground state"}, "notes": ["The remaining notes are on the crystal's structure and ground state.", "In our tests on oxides, the gap in r²SCAN with a U missed measured ones by 0.5 eV on average, and was about as often too wide as too narrow.", "r²SCAN+U can choose the wrong magnetic order, or give one to a crystal that really has none."], "structure": {"cell": {"a": 4.582, "b": 5.531, "c": 7.644, "alpha": 87.08, "beta": 89.19, "gamma": 89.37}, "sites": [["V", "1a", 0, 0, 0], ["V", "1a", -0.001, 0.6703, 0.3307], ["V", "1a", 0.4433, 0.1926, 0.3404], ["V", "1a", 0.4779, 0.5122, 0.9918], ["V", "1a", 0.4871, 0.8647, 0.6866], ["V", "1a", 0.9447, 0.3292, 0.6533], ["O", "1a", 0.1658, 0.973, 0.2375], ["O", "1a", 0.261, 0.1522, 0.5789], ["O", "1a", 0.2864, 0.8094, 0.9004], ["O", "1a", 0.2848, 0.4752, 0.2252], ["O", "1a", 0.6903, 0.5422, 0.7732], ["O", "1a", 0.7754, 0.3831, 0.4357], ["O", "1a", 0.7813, 0.0541, 0.7739], ["F", "1a", 0.1761, 0.311, 0.9002], ["F", "1a", 0.1859, 0.6456, 0.5685], ["F", "1a", 0.6755, 0.204, 0.1012], ["F", "1a", 0.6684, 0.8812, 0.4384], ["F", "1a", 0.7791, 0.7062, 0.1015]], "relaxed_in": "r²SCAN+U (U = 1 eV on V)", "starting_structure": "a calculated one from the Materials Project"}, "ground_state": {"method": "r²SCAN+U", "program": "dft", "energy_above_hull_meV_per_atom": 29, "magnetic_order": "ferromagnetic"}, "notes_on_the_results": {"notes": ["The calculation in r²SCAN+U (U = 1 eV on V) gave no ordering temperature. The couplings were to be fitted to the energies of collinear orders. 13 runs were made, in cells of up to 18 atoms, of which 4 are left out, for moments that changed their sizes or directions. The k-meshes have 96 points. That leaves too few to fix the couplings, so there are no values. Spins that turn over or change size with their order don't follow a Heisenberg model."]}, "run_times": {"this_calculation": ["r²SCAN+U single point, 13 runs (18 atoms, 96 k-points, spin-polarised): 23 to 44 s each on 16 vCPUs, summing to 6.7 min."]}}